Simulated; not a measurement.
{"formula": "CuSiO3", "space_group": "R-3", "property": "surface energy and band edges", "of": {"face": "(1 1 -2 0)", "termination": "2 O, with Si at 0.63 Å beneath it as cut"}, "method": {"name": "r²SCAN on a slab, with HSE06 for the band edges that are marked so", "program": "dft", "known_error": "Magnets with a gap are untested, and on ten faces of other crystals ionisation energies were on average 0.8 eV too low in r²SCAN and 0.4 eV off in HSE06, and up to 1.7 and 1.1 too low."}, "notes": ["The cut parts groups that share a corner in the crystal, and leaves the bridging O on only one of them. Such a face may bond again in a way that wasn't found, and lie much lower.", "The slab was started in the crystal's magnetic order, and no other was tried at the face.", "The band edges are the crystal's own, and leave out the face's states in the gap.", "The moments are sizes, for each element's outermost atoms, however deep those lie. Each is within a sphere whose radius is about 0.4 of its atom's shortest bond, so a change in that bond at the face changes the value by that alone.", "The cut breaks 3.1 Cu–O (1.94 Å) and 3.1 Si–O (1.63 Å) bonds per nm², for the two new faces together.", "The slab's atoms weren't shaken in DFT, so any distortion that orders the orbitals at the face may have been missed. In our tests with a U on six faces whose ions have a choice of orbitals, shaking lowered two surface energies, by 12 and 23%.", "The slab is bare and stoichiometric. A learned potential (PET-OMat) chose its cut and starting positions, from which r²SCAN relaxed it, with its middle held. A reconstruction may have been missed.", "The remaining notes are on the crystal's structure and ground state.", "r²SCAN can choose the wrong magnetic order, or give one to a crystal that really has none."], "caution": "Some of these results are doubtful; see the notes after them.", "structure": {"cell": {"a": 14.459, "c": 7.736}, "sites": [["Cu", "18f", 0.0102, 0.4089, 0.4448], ["Si", "18f", 0.0423, 0.825, 0.5372], ["O", "18f", 0.0166, 0.7173, 0.4304], ["O", "18f", 0.0573, 0.5543, 0.375], ["O", "18f", 0.0707, 0.1817, 0.4155]], "relaxed_in": "r²SCAN", "starting_structure": "a measured one from the Crystallography Open Database", "slab": {"atoms": 180, "thickness_A": 21.7, "surface_cell": {"a": 9.81, "b": 13.27, "gamma": 82.7}}}, "values": {"surface_energy_J_per_m2": 1.01, "ionisation_energy_eV": 8.25, "electron_affinity_eV": 6.4, "ionisation_energy_hse06_eV": 9.52, "electron_affinity_hse06_eV": 5.21, "gap_at_face_eV": 0.56, "filled_surface_states_above_valence_top_eV": 0.94, "empty_surface_states_below_conduction_bottom_eV": 0.35, "tensile_surface_stress_averaged_over_directions_N_per_m": -0.2, "outer_atoms_move_out_from_slab_middle_A": {"O": {"least": -0.07, "greatest": 0.13}}, "moment_within_spheres_of_topmost_atoms_μB": {"Cu": 0.2}, "their_moment_within_spheres_in_the_crystal_μB": {"Cu": 0.67}}, "ground_state": {"method": "r²SCAN", "program": "dft", "energy_above_hull_meV_per_atom": 50, "magnetic_order": "antiferromagnetic"}, "notes_on_the_results": {"notes": ["Relaxing forms new Si–O bonds of 1.73 Å in place of severed ones.", "It moves Si atoms by up to 1.0 Å, so the values are of a face that has rearranged, and may no longer end as it was cut.", "The face's states suggest that broken Si–O bonds are left dangling, and a face that rebonds can have a far lower energy and other band edges.", "The remaining notes are on the crystal's structure and ground state.", "Without a U, the gap in r²SCAN of a compound with moments on an open d shell can be several times too narrow."]}, "run_times": {"this_property": ["The learned potential PET-OMat, first guess at the structure, which DFT may not use (60 atoms): 12 s on 4 vCPUs (AMD EPYC).", "The learned potential PET-OMat, screening and relaxations of candidate slabs, 6 runs: from 10 s (at most 96 atoms) to 22 min (at most 200 atoms, 9 faces) on 16 vCPUs (AMD EPYC), summing to 31 min.", "r²SCAN relaxation in a fixed cell, 6 runs (spin-polarised, cell with vacuum): from 3.0 min (120 atoms, 4 k-points, 5 steps) to 8.0 min (180 atoms, 6 k-points, 8 steps) on 16 vCPUs (AMD EPYC), summing to 33 min.", "r²SCAN single point, 12 runs (spin-polarised): from 37 s (60 atoms, 24 k-points) to 6.4 min (180 atoms, 9 k-points, cell with vacuum) on 16 vCPUs (AMD EPYC), summing to 28 min.", "r²SCAN single point with band energies, 4 runs (spin-polarised): from 19 s (60 atoms, 3×3×3 k-mesh, bands at 1 k-point) to 10 min (180 atoms, 9 k-points, bands at 14 k-points, cell with vacuum) on 16 vCPUs (AMD EPYC), summing to 30 min.", "HSE06 single point with band energies (60 atoms, 2×2×2 k-mesh, bands at 2 k-points, spin-polarised): 81 s on 32 vCPUs (AMD EPYC).", "HSE06 single point, 3 runs (120 atoms, spin-polarised, cell with vacuum): from 50 min (2 k-points) to 12 h (4 k-points) on 32 vCPUs, summing to 17 h.", "Together these used 574 vCPU-hours.", "These runs were for 3 cuts of its faces together."]}}